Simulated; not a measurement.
{"material": "amorphous SiO₂/largely crystalline HfO₂ with an oxide layer of 75% Rb and 25% Ta", "family": "dipole layers between amorphous silica and largely crystalline hafnia", "design": {"dopant": "Ta", "codopant": "Rb", "share": 75}, "added_cations_1e14_per_cm2": {"Rb": 5.44, "Ta": 1.81}, "method": "Learned potentials made this structure. NEP89 quenched the two films, and PET-MAD relaxed them, and then, with every mass set to 25 u, melted the middle of the stack at 5000 K, held it at 3200 K for 4.5 ps, cooled it to 1400 K in 9 ps and then to 100 K, and relaxed it. r²SCAN at 500 eV (PAW, Γ point, dipole correction) then relaxed it for up to 12 steps, towards 0.12 eV/Å. Atoms tagged 0 stayed where the potentials put them, and those tagged 2 moved as one body. The undoped stacks' and crystalline oxides' values were calculated beforehand in the DFT code, with the same PAW files. A threshold shift is the vacuum step of a blank, which is the same stack with a layer of HfO₂, less this stack's.", "check_against_measurements": "This method missed its check: for six elements, differences between mean shifts were 0.32 V off, where 0.25 was allowed and predicting no change gives 0.44. That supports a large change's direction, and not its size. The other quantities are unchecked. No measured shift was compared for Rb.", "limits": "There is no silicon channel, gate metal or fixed charge, and the layer was put at the interface by hand. The potentials have no explicit long-range electrostatics. PET-MAD's energies favour large dipoles more than r²SCAN's do, so it probably exaggerates differences between layers. The slab's free faces can set its gap. The melt's height is fixed by an assumed volume for each oxide, which the added thickness mostly repeats.", "note": "This is one small glass. Its step scatters from glass to glass by 0.6 to 1.2 V, depending on the layer, so only the mean of many is a prediction. A state's shares are as the DFT code divides it among the atoms, and another division would give other shares.", "zero_of_the_shifts": "The blank only adds HfO₂ to HfO₂, which should shift nothing, yet its vacuum step lies 0.26 ± 0.05 V from that of the stack with no layer, for an unknown cause. So the zero of these shifts is unsure by about that much, and those from the blank were mostly more negative than the measured ones.", "threshold_shift_of_all_cells_V": {"mean": -1.514, "standard_error": 0.102, "cells": 122, "mean_from_the_stack_with_no_layer": -1.242}, "r2SCAN": {"vacuum_step_hafnia_less_silica_eV": -0.198, "slab_gap_eV": 4.127, "highest_filled_state_shares": {"Si": 0.0, "O": 0.95, "Hf": 0.05, "Ta": 0.0, "Rb": 0.0}, "lowest_empty_state_shares": {"Si": 0.18, "O": 0.64, "Hf": 0.02, "Ta": 0.03, "Rb": 0.13}, "threshold_shift_V": -1.33, "largest_force_left_eV_per_angstrom": 0.088, "dopants": {"Rb": {"effective_coordination_number": 5.95, "oxygen_bond_angstrom": 2.987, "share_of_its_oxygens_on_Si": 0.5, "share_of_its_oxygens_on_Hf": 0.46}, "Ta": {"effective_coordination_number": 4.16, "oxygen_bond_angstrom": 1.878, "share_of_its_oxygens_on_Si": 0.11, "share_of_its_oxygens_on_Hf": 0.67}}, "Si_O_Si_bridges": 46, "oxygens_on_one_Si": 4, "O_O_bonds": 0}, "structure_from_the_learned_potentials": {"cell_angstrom": [10.5, 10.5, 30.0], "elements": "Si O O O O O O O O O Si O Si O O Si Si Si O O O O Si O O O O O Si O O Si O O O Si Si O O O O O O O O Si O Si O O Si Si Si O Si Si Si Si O O Si O O Si O O O Si O O Si O O O Hf Hf Hf O O Hf Hf O O O O Hf O O O Hf O O Hf O O O Hf O O Hf Hf Hf O Hf O O O O Hf O Hf O O O Hf Hf O O O O Hf O Hf O Hf O O O O Hf O O O O O O O Hf O O O O Hf Hf O O Ta Rb Rb Ta O O O Rb O O Rb O Rb Rb", "tags": "1011111110001011000010010010010011111100010010001011111110001100110001112112111111112222111212121212212112212222211121222121221212221121112112221111111111111111", "positions_angstrom": [[6.71, 4.442, 11.794], [1.604, 3.578, 8.823], [8.969, 1.672, 9.77], [10.1, 3.77, 10.72], [7.822, 5.536, 12.205], [8.166, 9.696, 10.035], [7.782, 10.498, 12.541], [5.818, 4.76, 10.491], [5.675, 9.797, 10.921], [5.848, 6.997, 9.186], [1.526, 3.075, 7.29], [8.261, 9.441, 5.559], [9.078, 2.561, 11.091], [1.726, 1.472, 7.224], [9.847, 7.083, 12.036], [0.408, 8.289, 11.914], [8.939, 3.014, 6.205], [4.393, 4.19, 7.232], [9.164, 0.213, 7.682], [5.529, 4.785, 6.173], [3.934, 1.144, 10.566], [5.599, 0.946, 6.387], [9.341, 0.075, 6.064], [10.358, 9.606, 12.665], [7.541, 5.536, 7.743], [2.897, 3.779, 6.626], [4.041, 4.055, 14.883], [0.413, 10.182, 5.802], [8.28, 0.438, 9.002], [1.842, 7.615, 12.332], [4.138, 5.215, 8.465], [7.196, 8.347, 6.191], [1.555, 5.42, 10.828], [7.345, 8.026, 11.884], [1.413, 0.591, 10.277], [9.351, 0.334, 13.137], [1.624, 9.592, 9.661], [5.707, 4.449, 13.07], [1.435, 9.415, 8.042], [3.192, 10.084, 6.154], [8.231, 4.339, 5.501], [9.736, 1.71, 12.288], [5.116, 2.912, 7.928], [6.744, 0.899, 8.717], [8.422, 6.68, 9.884], [7.1, 5.345, 6.183], [7.702, 2.66, 7.228], [7.386, 6.855, 8.687], [3.116, 9.176, 10.206], [7.171, 6.848, 5.503], [1.19, 3.917, 10.346], [4.868, 5.856, 9.742], [2.46, 1.334, 11.343], [7.577, 3.086, 11.562], [4.384, 10.184, 9.998], [8.385, 6.856, 11.48], [7.217, 9.542, 11.347], [1.708, 10.411, 6.786], [7.702, 8.119, 7.72], [9.097, 1.572, 5.413], [4.485, 5.237, 13.894], [3.172, 5.453, 12.952], [4.488, 10.1, 8.383], [6.295, 1.896, 7.526], [0.544, 8.608, 10.325], [2.547, 0.944, 12.86], [5.653, 8.899, 6.209], [4.717, 10.113, 6.774], [10.487, 3.394, 6.716], [2.069, 2.932, 11.269], [2.584, 6.31, 11.711], [3.867, 6.576, 10.763], [4.655, 5.75, 24.587], [1.063, 5.867, 20.976], [5.021, 5.672, 19.175], [6.094, 9.253, 23.06], [4.197, 7.376, 16.491], [8.657, 5.432, 19.995], [9.358, 7.788, 19.794], [7.688, 0.652, 20.423], [2.542, 7.506, 20.43], [4.853, 2.247, 16.996], [6.234, 2.202, 20.937], [3.654, 3.884, 18.737], [2.214, 5.752, 24.536], [0.844, 2.252, 23.055], [9.906, 9.251, 24.587], [4.979, 0.502, 22.769], [3.564, 5.709, 20.546], [5.01, 2.132, 19.146], [8.948, 10.366, 19.184], [10.228, 7.502, 22.772], [5.102, 9.276, 19.042], [4.98, 7.501, 22.773], [5.158, 9.012, 16.945], [10.23, 4.003, 22.771], [0.088, 9.322, 19.075], [2.214, 2.252, 24.528], [6.244, 3.953, 18.947], [8.76, 4.0, 24.164], [6.097, 2.251, 23.065], [7.532, 3.878, 20.491], [9.906, 5.751, 24.586], [7.577, 7.34, 20.443], [6.376, 0.553, 18.9], [4.979, 4.0, 22.772], [2.255, 0.499, 22.573], [8.707, 2.373, 20.176], [0.845, 5.752, 23.061], [2.214, 9.255, 24.533], [3.507, 3.999, 24.161], [7.464, 2.254, 24.542], [7.507, 3.997, 22.58], [6.578, 9.199, 20.784], [2.258, 3.892, 20.427], [10.44, 5.93, 19.232], [7.507, 0.507, 22.58], [1.16, 2.224, 20.976], [7.506, 7.501, 22.579], [4.654, 9.251, 24.584], [3.508, 0.5, 24.158], [10.343, 9.062, 17.024], [6.094, 5.75, 23.062], [3.878, 7.476, 18.646], [3.508, 7.5, 24.162], [7.464, 9.255, 24.533], [2.055, 3.002, 16.437], [2.257, 4.003, 22.574], [1.123, 9.234, 20.914], [8.759, 7.501, 24.163], [9.908, 2.25, 24.584], [10.228, 0.501, 22.768], [2.323, 7.605, 15.975], [3.898, 0.425, 18.87], [4.655, 2.249, 24.587], [3.611, 2.263, 20.594], [3.712, 9.163, 20.598], [2.454, 0.533, 20.414], [7.464, 5.752, 24.535], [1.291, 0.367, 18.826], [6.28, 5.726, 20.952], [2.257, 7.501, 22.578], [0.844, 9.252, 23.059], [8.76, 0.501, 24.163], [10.077, 6.031, 17.192], [1.257, 7.505, 18.82], [3.7, 3.65, 16.758], [1.072, 3.455, 13.897], [1.822, 0.214, 15.535], [0.434, 7.454, 16.298], [10.137, 7.371, 14.726], [6.373, 7.316, 18.871], [0.947, 4.258, 18.988], [10.152, 2.293, 17.779], [4.642, 5.502, 17.096], [9.418, 0.652, 14.662], [7.747, 6.084, 15.198], [4.92, 6.592, 14.652], [7.742, 10.226, 16.538], [5.196, 1.508, 13.49]]}, "structure_after_r2SCAN": {"cell_angstrom": [10.5, 10.5, 30.0], "elements": "Si O O O O O O O O O Si O Si O O Si Si Si O O O O Si O O O O O Si O O Si O O O Si Si O O O O O O O O Si O Si O O Si Si Si O Si Si Si Si O O Si O O Si O O O Si O O Si O O O Hf Hf Hf O O Hf Hf O O O O Hf O O O Hf O O Hf O O O Hf O O Hf Hf Hf O Hf O O O O Hf O Hf O O O Hf Hf O O O O Hf O Hf O Hf O O O O Hf O O O O O O O Hf O O O O Hf Hf O O Ta Rb Rb Ta O O O Rb O O Rb O Rb Rb", "tags": "1011111110001011000010010010010011111100010010001011111110001100110001112112111111112222111212121212212112212222211121222121221212221121112112221111111111111111", "positions_angstrom": [[6.676, 4.244, 11.732], [1.604, 3.578, 8.823], [9.048, 1.609, 9.766], [10.144, 3.652, 10.805], [7.689, 5.41, 12.214], [8.153, 9.657, 9.994], [7.773, 10.343, 12.521], [5.861, 4.675, 10.407], [5.669, 9.699, 10.897], [5.848, 6.997, 9.186], [1.526, 3.075, 7.29], [8.261, 9.441, 5.559], [9.126, 2.434, 11.128], [1.726, 1.472, 7.224], [9.8, 6.942, 12.048], [0.406, 8.099, 11.894], [8.939, 3.014, 6.205], [4.393, 4.19, 7.232], [9.164, 0.213, 7.682], [5.529, 4.785, 6.173], [3.914, 1.032, 10.591], [5.599, 0.946, 6.387], [9.341, 0.075, 6.064], [10.356, 9.408, 12.683], [7.541, 5.536, 7.743], [2.897, 3.779, 6.626], [3.915, 3.362, 14.719], [0.413, 10.182, 5.802], [8.28, 0.438, 9.002], [1.835, 7.43, 12.369], [4.138, 5.215, 8.465], [7.196, 8.347, 6.191], [1.591, 5.316, 10.82], [7.31, 7.918, 11.838], [1.392, 0.474, 10.268], [9.319, 0.129, 13.15], [1.623, 9.484, 9.661], [5.617, 3.961, 12.919], [1.435, 9.415, 8.042], [3.192, 10.084, 6.154], [8.231, 4.339, 5.501], [9.713, 1.525, 12.331], [5.116, 2.912, 7.928], [6.744, 0.899, 8.717], [8.401, 6.602, 9.894], [7.1, 5.345, 6.183], [7.702, 2.66, 7.228], [7.386, 6.855, 8.687], [3.124, 9.062, 10.17], [7.171, 6.848, 5.503], [1.215, 3.814, 10.375], [4.897, 5.816, 9.751], [2.434, 1.196, 11.349], [7.618, 2.948, 11.5], [4.373, 10.096, 9.994], [8.327, 6.708, 11.506], [7.213, 9.43, 11.299], [1.708, 10.411, 6.786], [7.702, 8.119, 7.72], [9.097, 1.572, 5.413], [4.417, 4.626, 13.848], [3.149, 5.148, 12.954], [4.488, 10.1, 8.383], [6.295, 1.896, 7.526], [0.576, 8.452, 10.317], [2.469, 0.7, 12.832], [5.653, 8.899, 6.209], [4.717, 10.113, 6.774], [10.487, 3.394, 6.716], [2.083, 2.796, 11.267], [2.619, 6.12, 11.773], [3.92, 6.452, 10.856], [4.566, 4.536, 24.492], [0.972, 4.675, 20.878], [4.947, 4.499, 19.123], [6.005, 8.039, 22.965], [4.125, 6.33, 16.532], [8.547, 4.231, 19.891], [9.283, 6.581, 19.709], [7.596, -0.53, 20.321], [2.439, 6.337, 20.342], [4.808, 1.217, 16.768], [6.128, 1.006, 20.824], [3.562, 2.775, 18.57], [2.124, 4.538, 24.441], [0.755, 1.038, 22.96], [9.817, 8.038, 24.492], [4.89, -0.711, 22.674], [3.465, 4.523, 20.467], [4.915, 0.977, 18.988], [8.837, 9.143, 19.086], [10.139, 6.288, 22.677], [5.026, 8.142, 19.028], [4.891, 6.287, 22.679], [5.088, 7.948, 16.96], [10.14, 2.789, 22.676], [-0.015, 8.124, 18.946], [2.124, 1.039, 24.433], [6.152, 2.773, 18.853], [8.671, 2.787, 24.069], [6.008, 1.038, 22.97], [7.437, 2.669, 20.405], [9.817, 4.538, 24.492], [7.502, 6.138, 20.348], [6.292, -0.593, 18.787], [4.89, 2.787, 22.678], [2.166, -0.714, 22.478], [8.608, 1.176, 20.052], [0.756, 4.539, 22.966], [2.125, 8.042, 24.439], [3.418, 2.786, 24.066], [7.376, 1.041, 24.448], [7.418, 2.784, 22.485], [6.486, 8.01, 20.686], [2.165, 2.714, 20.328], [10.344, 4.721, 19.164], [7.418, -0.707, 22.485], [1.081, 1.019, 20.879], [7.417, 6.288, 22.484], [4.566, 8.037, 24.489], [3.418, -0.714, 24.064], [10.198, 7.856, 16.871], [6.005, 4.537, 22.968], [3.802, 6.331, 18.639], [3.42, 6.286, 24.067], [7.375, 8.041, 24.439], [2.035, 2.036, 16.258], [2.168, 2.79, 22.48], [1.014, 8.029, 20.793], [8.67, 6.287, 24.068], [9.819, 1.037, 24.489], [10.139, -0.713, 22.674], [2.257, 6.381, 15.92], [3.81, -0.734, 18.781], [4.566, 1.035, 24.492], [3.522, 1.123, 20.432], [3.604, 8.012, 20.547], [2.344, -0.637, 20.309], [7.376, 4.539, 24.441], [1.193, -0.837, 18.708], [6.188, 4.529, 20.856], [2.168, 6.288, 22.483], [0.755, 8.038, 22.964], [8.671, -0.712, 24.068], [9.985, 4.801, 17.139], [1.164, 6.302, 18.683], [3.678, 2.659, 16.6], [0.996, 3.151, 13.986], [1.693, -0.666, 15.285], [0.372, 6.226, 16.258], [10.118, 5.96, 14.675], [6.313, 6.116, 18.77], [0.838, 3.039, 18.909], [10.081, 1.123, 17.612], [4.683, 4.439, 17.019], [9.334, 0.33, 14.698], [7.592, 4.761, 15.652], [4.992, 5.847, 14.714], [7.635, 9.161, 16.36], [5.137, 0.986, 13.51]]}, "run_times": ["melt and quench of 2 cells with the learned potential PET-MAD, 64 runs (160 atoms): 2,483 to 6,581 s each on 4 vCPUs (AMD EPYC, Intel Xeon).", "r²SCAN relaxation, 122 runs (160 atoms): 119 to 1,539 s each on 16 vCPUs (AMD EPYC, Intel Xeon).", "HSE06 single point, 3 runs (160 atoms): 380 to 467 s each on 16 vCPUs (AMD EPYC)."]}